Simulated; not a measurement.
{"formula": "Y2MnSi2", "space_group": "C2/m", "property": "magnetocrystalline anisotropy and orbital moments", "method": {"name": "r²SCAN with spin–orbit coupling, in the projected form, by second variation, summed by tetrahedra", "program": "dft", "known_error": "On 20 ferromagnetic metals in our tests, given their measured structures and orders, it had the measured easy direction for 16 and the anisotropy constant within a factor of two for 10, but another order can reverse its sign. r²SCAN has no unique form for spins that can tilt. On 60 random magnets with small cells, in the DFT code but with smearing, older PAW data and coarser k-meshes, the spin–orbit part in its multicollinear form, which we trust less, differed from the projected form's by a median of 21%, and had the other sign for 6. In the projected form, second variation came within 10% of self-consistent runs for 56 of the 58 of those that had both."}, "notes": ["In the calculated order, spins are opposed in all of the Mn–Mn pairs at 3.21 Å and in none at 4.21 Å. The real crystal's pattern can be another.", "The anisotropy is for 0 K, and includes the dipolar energy. We haven't tested the orbital moments against measurements.", "An element's sites are numbered as they come in the structure.", "The remaining notes are on the crystal's structure and ground state.", "r²SCAN can give a metal moments that are too large, or that the real one lacks, and can choose the wrong order."], "values": {"anisotropy_constant_MJ_per_m3": 0.043, "anisotropy_energy_meV_per_magnetic_atom": 0.027, "easy_axis": "b", "hard_axis": "[−0.69 0 1]", "direction_is_clear_of_the_k_point_error": true, "orbital_moments_μB": {"spins along b": {"Y1": -0.004, "Y2": -0.003, "Mn": 0.009}, "spins along [1 0 0.96]": {"Y1": -0.001, "Y2": -0.007, "Mn": 0.007}}}, "structure": {"cell": {"a": 10.788, "b": 4.211, "c": 10.064, "beta": 117.93}, "sites": [["Y", "4i", 0.005, 0, 0.1777], ["Y", "4i", 0.1871, 0, 0.6068], ["Mn", "4i", 0.274, 0, 0.1305], ["Si", "4i", 0.3633, 0, 0.9367], ["Si", "4i", 0.4892, 0, 0.6154]], "relaxed_in": "r²SCAN", "starting_structure": "a calculated one, made by putting other elements into a structure from the Materials Project or the Crystallography Open Database and relaxing it with the learned potential PET-OMat"}, "ground_state": {"method": "r²SCAN", "program": "dft", "energy_above_hull_meV_per_atom": 0, "magnetic_order": "antiferromagnetic"}, "notes_on_the_results": {"notes": ["Spin–orbit coupling is added to the collinear state by second variation. In r²SCAN the spin moments within atomic spheres are Y1 ±0.06, Y2 ±0.13, Mn ±3.48 μB.", "The easiest direction is b. Spins along [1 0 0.96] cost 0.0268 meV per magnetic atom more, and along [−0.69 0 1], the hardest, 0.1053. The barrier between the first two is K = 0.043 MJ/m³, to within about 0.009 from the k-points and how they are summed.", "In meV per magnetic atom, the energy along [1 0 0.96] less that along b is made of +0.0145 from spin–orbit coupling in second variation with smearing, +0.0021 from removing the smearing and +0.0101 from the dipolar fields between the atoms (without a sample's shape). Half the change in each element's spin–orbit energy is Y −0.0188, Mn +0.0331, Si +0.0006. That splits what two elements cause together equally between them, and would add up to the first part if second order were exact.", "Orbital moments are means over a site's atoms, projected on orthogonalised (Löwdin) atomic orbitals, in second variation, and positive where parallel to the atom's spin.", "The dipolar part is summed over the spin density of the run without spin–orbit coupling. It leaves out each atom's field on itself, taking an atom to be all the points that lie nearest to it. With touching spheres as the atoms, it would be +0.0107 meV per magnetic atom, in place of +0.0101.", "In its projected form, r²SCAN sees the spin density only along the direction that is being tested, so a tilt of the spins away from that direction has no exchange field.", "The finest k-mesh has 1,800 points. The directions' energies are summed on it by tetrahedra, which have no smearing but converge more slowly with the k-mesh. The density, the spin and orbital moments and the elements' shares have a Gaussian smearing of 0.1 eV. The PAW data and the cutoff, of 528 eV, are the defaults of the DFT code."]}, "run_times": {"this_property": ["r²SCAN single point (10 atoms, 225 k-points, spin-polarised): 2.5 min on 4 vCPUs (Intel Xeon).", "NumPy and SciPy, dipolar sum over the spin density: 16 s on 4 vCPUs (Intel Xeon).", "r²SCAN single point with force-theorem magnetic anisotropy, continued from the converged state (10 atoms, 225 k-points, 1,800-point k-mesh for the non-self-consistent bands, spin-polarised): 24 min on 4 vCPUs (Intel Xeon).", "Together these used 1.8 vCPU-hours."]}}